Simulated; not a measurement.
{"formula": "Ba4SbAsO", "space_group": "I4mm", "property": "electric field gradients and quadrupole couplings", "method": {"name": "r²SCAN+rVV10", "program": "dft", "known_error": "In our tests on 74 crystals, 83 quadrupole couplings of various elements lay typically 10% from the measured ones, and within 25% four times in five, though small ones can be far off."}, "notes": ["The gradients are for atoms at rest. Vzz is the tensor's principal value of largest size. A coupling is the size of eQVzz/h, for the isotope's tabulated quadrupole moment Q (Stone, IAEA, INDC(NDS)-0833, 2021). A site's number counts its element's sites in the structure's order.", "Spin–orbit coupling is left out, which can move the gradients at and beside Sb. In our tests it moved some heavy elements' by next to nothing, and Bi's in Bi₂Se₃ by over half.", "The remaining notes are on the crystal's structure and ground state.", "Without spin–orbit coupling, a narrow gap in r²SCAN+rVV10 of a compound of Sb, Te, Hg or Tl can be too wide as well as too narrow.", "With spin–orbit coupling a gap in r²SCAN+rVV10 is usually too narrow, so it needn't be nearer the real one than the gap without."], "values": {"sites": {"Ba1": {"Vzz_1e21_V_per_m2": -14.0, "asymmetry": 0.0, "isotope": "137Ba", "quadrupole_coupling_size_MHz": 79.6, "highest_NQR_line_MHz": 39.8}, "Ba2": {"Vzz_1e21_V_per_m2": 3.91, "asymmetry": 0.0, "isotope": "137Ba", "quadrupole_coupling_size_MHz": 22.3, "highest_NQR_line_MHz": 11.1}, "Ba3": {"Vzz_1e21_V_per_m2": -16.3, "asymmetry": 0.47, "isotope": "137Ba", "quadrupole_coupling_size_MHz": 93.0, "highest_NQR_line_MHz": 48.2}, "Sb": {"Vzz_1e21_V_per_m2": -5.28, "asymmetry": 0.0, "isotope": "121Sb", "quadrupole_coupling_size_MHz": 69.3, "highest_NQR_line_MHz": 20.8}, "As": {"Vzz_1e21_V_per_m2": -3.43, "asymmetry": 0.0, "Vzz_axis": "along c (towards a neighbouring Ba)", "isotope": "75As", "quadrupole_coupling_size_MHz": 25.8, "highest_NQR_line_MHz": 12.9}, "O": {"Vzz_1e21_V_per_m2": 2.52, "asymmetry": 0.0, "isotope": "17O", "quadrupole_coupling_size_MHz": 1.56, "highest_NQR_line_MHz": 0.467}}}, "structure": {"cell": {"a": 5.152, "c": 18.189}, "sites": [["Ba", "2a", 0, 0, 0], ["Ba", "2a", 0, 0, 0.3555], ["Ba", "4b", 0, 0.5, 0.163], ["Sb", "2a", 0, 0, 0.8051], ["As", "2a", 0, 0, 0.5342], ["O", "2a", 0, 0, 0.1422]], "relaxed_in": "r²SCAN+rVV10", "starting_structure": "a calculated one from the Open Quantum Materials Database"}, "ground_state": {"method": "r²SCAN+rVV10", "program": "dft", "energy_above_hull_meV_per_atom": 0, "magnetic_order": "none"}, "notes_on_the_results": {"notes": ["By Löwdin's projections, As's p orbital along the axis of Vzz holds 1.35 electrons, and the two across it 1.34 each on average. These counts move charge from anions to cations, so they compare only between sites with like neighbours, and to about 0.03 electron. In our tests an imbalance of under 0.2 electron followed the gradient poorly."]}, "run_times": {"this_property": ["r²SCAN+rVV10 single point with electric field gradients (7 atoms, 147 k-points): 14 s on 4 vCPUs (AMD EPYC).", "r²SCAN+rVV10 single point (7 atoms, 147 k-points): 17 s on 4 vCPUs (AMD EPYC).", "Together these used 2.1 vCPU-minutes."]}}